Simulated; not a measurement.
{"formula": "Sr2ZnSi2O7", "space_group": "P-42_1m", "property": "point defect", "of": {"defect": "Sr on Zn's site"}, "method": {"name": "r²SCAN supercell at one k-point, searched from several starting structures in PBEsol, corrected for its size, and set against HSE06's band edges", "program": "VASP 6.6.1, with our DFT code for the band edges and the permittivity, and pydefect 0.10.1 for the correction"}, "notes": ["Charges from +2 to −2 were calculated, in a supercell of 48 atoms whose images lie 9.5 Å apart. There, at one mean-value k-point, away from Γ, VASP relaxed 15 defect structures with PBEsol, and then, with r²SCAN, the best at each charge that the defect held. A relaxation stops, often at its first step in the second functional, once it is predicted to gain under 4 meV more in the first or 8 meV in the second, and that gain is counted. One that runs out of steps may have up to 50 meV left. The size correction (after Kumagai and Oba) uses a static permittivity of 6.9 to 8.8 by axis.", "An electron that might trap itself beside it wasn't sought. Only the nearest neighbours are listed, so longer bonds may be left out.", "The remaining notes are on the crystal's structure and ground state.", "The gap in r²SCAN is typically 20 to 30% too narrow, by our tests."], "caution": "Some of these results are doubtful; see the notes after them.", "structure": {"cell": {"a": 8.002, "c": 5.169}, "sites": [["Sr", "4e", 0.1655, 0.6655, 0.4931], ["Zn", "2a", 0, 0, 0], ["Si", "4e", 0.3613, 0.8613, 0.0529], ["O", "2c", 0, 0.5, 0.8393], ["O", "4e", 0.3603, 0.8603, 0.7432], ["O", "8f", 0.0799, 0.1903, 0.8012]], "relaxed_in": "r²SCAN", "starting_structure": "a calculated one from the Materials Project"}, "values": {"stable_charges": null, "transition_levels": null, "formation_energy_with_fermi_level_at_valence_band_top_eV": null, "formation_energy_with_fermi_level_in_mid_gap_eV": null}, "ground_state": {"method": "r²SCAN", "program": "our DFT code", "energy_above_hull_meV_per_atom": 0, "magnetic_order": "none"}, "notes_on_the_results": {"notes": ["The band edges are HSE06's, by our DFT code, 5.8 eV apart. Aligned by the mean electrostatic potential, HSE06's valence-band top lies 0.91 eV below r²SCAN's, and its conduction-band bottom 0.31 eV above r²SCAN's, whose gap is 4.59 eV with the supercell's settings. Unless it is said below, a deep level stays put while those edges move, so its depth changes by that edge's shift.", "The defect's levels aren't settled, since at a charge of +2 and +1 the whole cell rearranged. Started from the same rearrangement, the perfect supercell gains nothing that matters in PBEsol, so the rearrangement is the defect's own, and reaches too far for this cell.", "The study goes on without counting those runs of the defect, so none of the numbers below is settled. That leaves no calculated state at a charge of +2, though one there may be stable. It may lie far lower, so any formation energy below may be far too high, and any charge beyond those that were calculated is a guess. As the Fermi level rises through the gap, the defect's charge goes from +1 to 0. (+1/0) lies 0.47 eV above the valence-band top and 5.34 eV below the conduction-band bottom: its hole traps itself on and around one Zn (one with 4 O neighbours). That comes from the closed shell's own orbital, counted from the band edge, which avoids the self-interaction that spreads such a carrier. This level moves with that edge, so HSE06's shift is no part of its depth. In our tests a carrier that spreads this far over its neighbours came out 0.2 to 0.3 eV too deep in a cell of the usual size. This study doesn't try the perfect crystal, which may trap a hole as deeply by itself.", "At a charge of 0, it has 4 O at 2.30 Å, where Zn had 4 O at 1.95 Å. At a charge of +1 the defect has the trapped hole. 35% of its orbital is on one Zn, with 49% in all on four O nearby. The Zn's 4 bonds to O, of 1.93 Å, shorten by 0.07 Å.", "Formation energy, not settled: 1.56 eV with the Fermi level in mid-gap (1.08 eV at the valence-band top and 1.56 eV at the conduction-band bottom), under the conditions of growth that favour the defect most, with chemical potentials, counted from the elements at 0 K, of −5.62 eV for Sr and −2.44 eV for Zn, in equilibrium with solid SrSiO₃ from the Materials Project and solid Sr₂SiO₄ from the Materials Project. Under the conditions that favour it least, it costs 0.80 eV more.", "At a charge of +1 the defect can capture an electron from the conduction-band bottom, which frees 5.34 eV. Its luminescence isn't settled, since its levels aren't, so these numbers are only for information. The atoms then move, by 2.1 amu^½ Å in mass-weighted distance, and give 0.88 eV to phonons, so the emission peaks at 4.46 eV. Of that relaxation, 0.43 eV is the correction for the cell's size, mostly for the ions' polarisation beyond it. The motion and its forces are only those within the cell. By the forces that set off that motion, the phonons' mean energy is 78 meV, and so the Huang–Rhys factor is 11. That makes the band 0.62 eV wide at half its height in the cold, and 0.65 eV at 300 K. The two states' parabolas cross 5.7 eV up, which is the classical barrier to capture without light. Any error in HSE06's gap passes into these energies.", "At a charge of +2 and +1 at least one starting structure didn't settle, or rearranged the whole cell, and is left out.", "These further numbers aren't settled. A state at a charge of +2 isn't counted, since the whole cell rearranged. If it is counted, then by r²SCAN's own states, at +2 and 0, without the trapped one, the uncounted state at a charge of +2 misses being stable by 0.14 eV."], "on_the_method": {"known_error": "This sort of defect wasn't checked systematically, but donors' levels deeper than 0.1 eV were 0.4 eV from measured ones on average, and anion vacancies' 0.6 eV; formation energies were 0.5 eV off for Schottky and Frenkel pairs, nearly all in halides, and a like calculation of neutral oxygen vacancies was 0.8 eV off."}}, "run_times": {"this_property": ["Our DFT code, r²SCAN single point (24 atoms, 24 k-points): 7 s on 4 vCPUs (AMD EPYC 9R45).", "Our DFT code, HSE06 single point (24 atoms, 16 k-points): 37 s on 16 vCPUs (Intel Xeon).", "Our DFT code, r²SCAN single point with band energies (24 atoms, 54 k-points, bands at 4 k-points): 20 s on 4 vCPUs (Intel Xeon).", "Our DFT code, r²SCAN DFPT Γ-point phonons, permittivity and Born charges with their ground state (24 atoms, 24 k-points, further k-points of its own for the field's response): 2.5 min on 4 vCPUs (Intel Xeon 6975P-C).", "pydefect, finite-size charge corrections, 15 runs: 2 to 4 s each on 4 vCPUs (AMD EPYC), summing to 41 s.", "Its runs, timed or not, include those on the perfect crystal, and any on an element, but not those behind its hull of competing phases."]}}